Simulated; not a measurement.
{"formula": "Hf3Co2Si3", "space_group": "Cmcm", "property": "vacancy", "of": {"defect": "Si vacancy", "site": ["Si", "8f", 0, 0.1108, 0.0424], "charge": 0}, "method": {"name": "r²SCAN supercell, relaxed in a fixed cell", "program": "dft", "known_error": "In 25 pure metals the vacancy's energy was 0.3 eV from the measured one on average and up to 1.1 eV off; no alloy or metallic compound was checked, and of magnetic compounds only two oxides, whose O vacancies were 0.3 and 0.9 eV too high."}, "notes": ["It is in a ferromagnetic supercell of 80 atoms that repeats every 9.9 Å.", "In the compound the chemical potential of Si is at most its element's, and wherever it is lower, the vacancy costs less by as much.", "An element's sites are numbered in the order in which the structure lists them.", "The values leave out spin–orbit coupling.", "The remaining notes are on the crystal's structure and ground state.", "r²SCAN puts the magnetic metals Cr, Fe and Co too low in energy beside many of their compounds, so one that has been made can seem unstable, most of all where that element is among its competing phases.", "r²SCAN can give a metal moments that are too large, or that the real one lacks, and can choose the wrong order."], "caution": "The crystal's structure or ground state is in some doubt; see the notes after the results.", "structure": {"cell": {"a": 3.817, "b": 9.865, "c": 12.755}, "sites": [["Hf", "4c", 0, 0.1334, 0.25], ["Hf", "8f", 0, 0.4238, 0.1164], ["Co", "8f", 0, 0.2796, 0.5805], ["Si", "4c", 0, 0.8334, 0.25], ["Si", "8f", 0, 0.1108, 0.0424]], "relaxed_in": "r²SCAN", "starting_structure": "a calculated one from the Materials Project"}, "values": {"formation_energy_with_its_atom_put_in_its_element_eV": 3.39, "the_same_with_no_atom_moved_eV": 3.73, "element_as": "Si (space group Fd-3m)", "change_of_net_moment_muB": 1.2}, "ground_state": {"method": "r²SCAN", "program": "dft", "energy_above_hull_meV_per_atom": 11, "magnetic_order": "ferromagnetic", "kind_of_order_is_decided_in_this_method": false}, "notes_on_the_results": {"notes": ["Of the sites that DFT relaxed, the cheapest is Si2.", "Relaxing moves the nearest atoms: 3 Co by 0.03 to 0.21 Å inwards; 1 Si by 0.05 Å inwards; 1 Hf by 0.15 Å inwards. The only distance that shortens by 0.4 Å or more, to under 3.6 Å, is Co–Co, from 3.82 to 3.41 Å.", "A learned potential (PET-OMat) gave DFT its first guesses, and found no other low minimum by pushing the atoms around this vacancy. Also relaxed: Si1, 0.83 eV higher (its largest move is Hf's 0.19 Å). That comparison is only on the relaxation's coarser k-points.", "The remaining notes are on the crystal's structure and ground state.", "The magnetic order is undecided, since the lowest states are too close to rank with confidence."]}, "run_times": {"this_property": ["The learned potential PET-OMat, relaxations of a supercell with a vacancy (79 atoms, 2 defect positions): 21 s on 16 vCPUs (Intel Xeon).", "r²SCAN relaxation in a fixed cell, 3 runs (3×3×3 k-mesh, spin-polarised): from 5.5 min (80 atoms, 4 steps) to 15 min (79 atoms, 8 steps) on 16 vCPUs (Intel Xeon), summing to 26 min.", "r²SCAN single point, 2 runs (16 atoms, spin-polarised): 28 s (135 k-points) and 3.1 min (720 k-points) on 4 vCPUs (Intel Xeon 6975P-C).", "r²SCAN single point, 3 runs (79 atoms, spin-polarised): from 8.0 min (3×3×3 k-mesh) to 25 min (144 k-points) on 16 vCPUs (Intel Xeon), summing to 43 min.", "Together these used 19 vCPU-hours.", "Its runs, timed or not, include those on the perfect crystal, but not any shared ones behind its element's energy."]}}